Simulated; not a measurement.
{"formula": "C7H4O6Ru", "space_group": "P2_1/c", "property": "relaxed structure and formation energy", "method": {"name": "r²SCAN+rVV10", "program": "dft", "known_error": "On molecular and organic crystals with hydrogen in our tests, none with a Hubbard U, it put 14 formation energies 0.1 eV per atom below their measured enthalpies, and made volumes 5% too small, on average. Its competing phases and elements may have used any of our builds. Put on one zero, their energies agreed within 0.13 meV per atom in nine of ten, but about one magnetic run in fifty ended in another state."}, "notes": ["The hull is built from a list of measured and predicted phases of these elements, in the same method. Most of those were relaxed by a learned potential and then loosely by DFT, which in a few left the potential's cell as it was.", "In our tests the cohesive energies of 22 transition metals missed by 0.4 eV per atom on average, and a compound carries its elements' errors in proportion.", "The formation energy leaves out zero-point energy, which matters with so much hydrogen.", "The cohesive energy is relative to free atoms, and not to free molecules.", "An organic compound can lie far above the hull and still keep, since its bonds change only over high barriers.", "The groups are judged by their atoms' distances, and leave out bonds to metals.", "A label such as H1 counts that element's sites, in the structure's order.", "The formation energy is relative to hcp Ru, H₂ molecules, graphite and O₂ molecules.", "Our list of phases has no other structure of this formula, so none was compared.", "In a crystal of molecules, the gap in r²SCAN+rVV10 was typically 35 to 45% narrower than by G₀W₀ in our tests."], "structure": {"cell": {"a": 8.119, "b": 10.724, "c": 12.014, "beta": 123.94}, "sites": [["Ru", "4e", 0.1516, 0.1379, 0.2807], ["H", "4e", 0.1397, 0.2489, 0.4858], ["H", "4e", 0.3069, 0.0416, 0.538], ["H", "4e", 0.3662, 0.5269, 0.5028], ["H", "4e", 0.5077, 0.1121, 0.5334], ["C", "4e", 0.0224, 0.7513, 0.3641], ["C", "4e", 0.065, 0.5733, 0.2111], ["C", "4e", 0.1558, 0.516, 0.6996], ["C", "4e", 0.2607, 0.2346, 0.4735], ["C", "4e", 0.3529, 0.1151, 0.4992], ["C", "4e", 0.3718, 0.1515, 0.9903], ["C", "4e", 0.3834, 0.1899, 0.2826], ["O", "4e", 0.1189, 0.6787, 0.9478], ["O", "4e", 0.1611, 0.6084, 0.6545], ["O", "4e", 0.1896, 0.5316, 0.2059], ["O", "4e", 0.2878, 0.0491, 0.9974], ["O", "4e", 0.4685, 0.6506, 0.5004], ["O", "4e", 0.4841, 0.7133, 0.2221]], "relaxed_in": "r²SCAN+rVV10", "before_relaxation": {"source": "a measured one from the Crystallography Open Database", "space_group": "P2_1/c", "cell": {"a": 8.364, "b": 10.979, "c": 12.346, "beta": 123.64}, "sites": [["Ru", "4e", 0.1579, 0.1403, 0.284], ["H", "4e", 0.135, 0.2425, 0.4453], ["H", "4e", 0.2854, 0.0482, 0.4859], ["H", "4e", 0.3518, 0.5084, 0.5001], ["H", "4e", 0.4818, 0.1131, 0.522], ["C", "4e", 0.0148, 0.7494, 0.362], ["C", "4e", 0.0562, 0.5794, 0.2071], ["C", "4e", 0.1573, 0.5132, 0.7018], ["C", "4e", 0.2626, 0.2373, 0.4713], ["C", "4e", 0.3543, 0.1185, 0.496], ["C", "4e", 0.3696, 0.1522, 0.987], ["C", "4e", 0.384, 0.1924, 0.2856], ["O", "4e", 0.1121, 0.6851, 0.9458], ["O", "4e", 0.1667, 0.6033, 0.6596], ["O", "4e", 0.174, 0.5428, 0.1985], ["O", "4e", 0.2849, 0.0505, 0.9904], ["O", "4e", 0.4713, 0.6495, 0.5004], ["O", "4e", 0.4856, 0.7151, 0.2183]]}}, "values": {"formation_energy_eV_per_atom": -0.593, "energy_above_hull_meV_per_atom": 224, "cohesive_energy_eV_per_atom": 5.43, "band_gap_eV": 3.36, "gap_is_direct": false, "least_direct_gap_eV": 3.38, "density_g_per_cm3": 2.18, "volume_Å3_per_atom": 12.05, "magnetic_order": "none", "covalent_groups_of_non_metals_per_formula_unit": {"C3H4O2": 1, "CO": 4}, "dimensions_of_bonding": 0, "is_polar": false, "nearest_neighbours_Å": {"H–O": 1.01, "H–C": 1.08, "C–O": 1.14, "Ru–C": 1.93}, "neighbours": {"Ru": "6 C (4 at 1.93 to 1.95 and 2 at 2.20 to 2.22 Å)", "H1, H2 and H4": "1 C at 1.08 Å", "H3": "1 O at 1.01 Å, facing 1 O at 1.57 Å (O–H···O 175°)", "C1, C2, C3 and C7": "1 O at 1.14 Å and 1 Ru at 1.93 to 1.95 Å (O–C–Ru 175 to 178°)", "C4": "1 H at 1.08 Å, 2 C at 1.43 and 1.46 Å (C–C–C 121°) and 1 Ru at 2.22 Å", "C5": "2 H at 1.08 Å (115° apart), 1 C at 1.43 Å and 1 Ru at 2.20 Å (C–C–Ru 72°)", "C6": "2 O at 1.24 and 1.32 Å (123° apart) and 1 C at 1.46 Å", "O1, O2, O3, O5 and O6": "1 C at 1.14 to 1.24 Å", "O4": "1 H at 1.01 Å and 1 C at 1.32 Å"}, "lowest_mixture_of_other_formulas": [{"formula": "CO2", "space_group": "Pa-3", "share_of_atoms": 0.333, "formation_energy_eV_per_atom": -1.384, "structure_is_from": "the Materials Project"}, {"formula": "H2O", "space_group": "R-3", "share_of_atoms": 0.333, "formation_energy_eV_per_atom": -1.067, "structure_is_from": "the Materials Project"}, {"formula": "C", "share_of_atoms": 0.278}, {"formula": "Ru", "share_of_atoms": 0.056}], "energy_above_that_mixture_meV_per_atom": 224}, "measured": ["Measured at 110 K: a = 8.364 Å, b = 10.979 Å, c = 12.346 Å and β = 123.64° (Inorganic Chemistry, 2013; COD 4334745). The relaxed volume is 8.1% smaller. In the measured cell, the relaxed fractional coordinates put every atom but H within 0.17 Å of its measured place, and every H within 0.57 Å. A measured place of H is often rough, above all where it was found with X-rays, which hardly see H and put it too near the atom that it is bonded to."], "notes_on_the_results": {"notes": ["DFT reaches this structure both by itself and after a learned potential has taken the relaxation's first steps. No distortion of lower symmetry was looked for, except any that an order of spins or orbitals brings, so the crystal may be unstable against one.", "Its volume ends 8% smaller than in the measured structure from which it began. The calculation leaves out thermal and zero-point expansion.", "The strongest bonds, judged by their lengths, form separate RuH₄C₇O₆ groups, and the shortest contact between those is H–O at 1.57 Å. Between atoms other than H it is O–O at 2.58 Å.", "No moments survive from a start with parallel spins.", "The band gap is indirect, from Γ to the zone-boundary point k = (0.5, 0, 0). The least direct gap lies at Γ. Here k is in the reciprocal axes of the conventional cell."]}, "run_times": {"relaxation_and_ground_state": ["The learned potential PET-MAD, first guess at the structure, which DFT may not use (72 atoms): 25 s on 4 vCPUs (AMD EPYC).", "r²SCAN+rVV10 single point, 2 runs (72 atoms, 12 k-points, spin-polarised): 22 to 29 s each on 16 vCPUs (Intel Xeon).", "r²SCAN+rVV10 relaxation, 4 runs (72 atoms): from 39 s (8 k-points, 8 steps) to 93 s (12 k-points, 14 steps) on 16 vCPUs (Intel Xeon), summing to 4.1 min.", "r²SCAN+rVV10 single point with band energies, 2 runs (72 atoms, 12 k-points): 37 s (bands at 20 k-points) and 49 s (bands at 50 k-points) on 16 vCPUs (Intel Xeon).", "Together these used 1.7 vCPU-hours."]}}